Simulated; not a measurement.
{"formula": "Ge3Si2O(PO4)6", "space_group": "P-31c", "property": "electric field gradients and quadrupole couplings", "method": {"name": "r²SCAN", "program": "dft", "known_error": "In our tests on 74 crystals, 83 quadrupole couplings of various elements lay typically 10% from the measured ones, and within 25% four times in five, though small ones can be far off."}, "notes": ["The gradients are for atoms at rest. Vzz is the tensor's principal value of largest size. A coupling is the size of eQVzz/h, for the isotope's tabulated quadrupole moment Q (Stone, IAEA, INDC(NDS)-0833, 2021). A site's number counts its element's sites in the structure's order.", "The remaining notes are on the crystal's structure and ground state.", "The gap in r²SCAN is typically 20 to 30% too narrow, by our tests."], "structure": {"cell": {"a": 7.98, "c": 16.496}, "sites": [["Ge", "2c", "1/3", "2/3", 0.25], ["Ge", "4f", "1/3", "2/3", 0.5241], ["Si", "4e", 0, 0, 0.1531], ["P", "12i", 0.0475, 0.3855, 0.3922], ["O", "2a", 0, 0, 0.25], ["O", "12i", 0.0463, 0.207, 0.8828], ["O", "12i", 0.1155, 0.5405, 0.9105], ["O", "12i", 0.1373, 0.4717, 0.311], ["O", "12i", 0.1988, 0.4445, 0.4592]], "relaxed_in": "r²SCAN", "starting_structure": "a measured one from the Crystallography Open Database"}, "values": {"sites": {"Ge1": {"Vzz_1e21_V_per_m2": -1.16, "asymmetry": 0.0, "isotope": "73Ge", "quadrupole_coupling_size_MHz": 5.48, "highest_NQR_line_MHz": 0.914}, "Ge2": {"Vzz_1e21_V_per_m2": 0.022, "asymmetry": 0.0, "isotope": "73Ge", "quadrupole_coupling_size_MHz": 0.103, "highest_NQR_line_MHz": 0.017}, "Si": {"Vzz_1e21_V_per_m2": -0.55, "asymmetry": 0.0}, "P": {"Vzz_1e21_V_per_m2": 3.33, "asymmetry": 0.4}, "O1": {"Vzz_1e21_V_per_m2": 10.4, "asymmetry": 0.0, "Vzz_axis": "along c (towards a neighbouring Si)", "isotope": "17O", "quadrupole_coupling_size_MHz": 6.47, "highest_NQR_line_MHz": 1.94}, "O2": {"Vzz_1e21_V_per_m2": 12.1, "asymmetry": 0.25, "Vzz_axis": "at 15° to its shortest bond (to P)", "isotope": "17O", "quadrupole_coupling_size_MHz": 7.52, "highest_NQR_line_MHz": 2.23}, "O3": {"Vzz_1e21_V_per_m2": 12.7, "asymmetry": 0.31, "Vzz_axis": "at 17° to its shortest bond (to P)", "isotope": "17O", "quadrupole_coupling_size_MHz": 7.84, "highest_NQR_line_MHz": 2.31}, "O4": {"Vzz_1e21_V_per_m2": 13.1, "asymmetry": 0.21, "Vzz_axis": "at 13° to its shortest bond (to P)", "isotope": "17O", "quadrupole_coupling_size_MHz": 8.1, "highest_NQR_line_MHz": 2.41}, "O5": {"Vzz_1e21_V_per_m2": 11.9, "asymmetry": 0.42, "Vzz_axis": "at 18° to its shortest bond (to P)", "isotope": "17O", "quadrupole_coupling_size_MHz": 7.34, "highest_NQR_line_MHz": 2.13}}}, "ground_state": {"method": "r²SCAN", "program": "dft", "energy_above_hull_meV_per_atom": 0, "magnetic_order": "none"}, "notes_on_the_results": {"notes": ["By Löwdin's projections, O2's p orbital along the axis of Vzz holds 1.53 electrons, and the two across it 1.82 each on average; O3's p orbital along the axis of Vzz holds 1.49 electrons, and the two across it 1.80 each on average; O4's p orbital along the axis of Vzz holds 1.50 electrons, and the two across it 1.81 each on average. These counts move charge from anions to cations, so they compare only between sites with like neighbours, and to about 0.03 electron. In our tests such counts followed large changes of a gradient, but not always those of about 10%."]}, "run_times": {"this_property": ["r²SCAN single point with electric field gradients (72 atoms, 75 k-points): 30 s on 16 vCPUs (AMD EPYC).", "r²SCAN single point (72 atoms, 75 k-points): 45 s on 16 vCPUs (AMD EPYC).", "Together these used 20 vCPU-minutes."]}}